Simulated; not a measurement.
{"material": "amorphous Zr₀.₆Sc₀.₄O₁.₈ on 4H-SiC", "family": "amorphous insulators on GaN and silicon carbide", "design": {"channel": "4H-SiC", "host": "Zr", "guest": "Sc", "share": 0.4, "nitrogen": 0}, "what": "one periodic stack of amorphous Zr₀.₆Sc₀.₄O₁.₈ and 4H-SiC(0001), with two interfaces", "formula": "Sc14Zr21C120H24O75Si120", "method": "Quenched from the melt with the learned potential PET-MAD, and partly relaxed in r²SCAN with the channel's inner planes held. The barriers use this stack's line-up, HSE06 edges for the channel, and dielectric-dependent PBE0 edges for the vibrating glass. The channel is two mirrored halves, whose backs are capped with hydrogen and face each other across a gap.", "check_against_measurements": {"summary": "Barriers for holes were compared with 18 photoemission values from three groups, mostly of simple oxides on GaN. A change of insulator within one group's values was 0.63 eV off, against 1.03 eV for predicting no change, but among the metal oxides alone it was hardly better than predicting no change. Barriers for electrons failed the same check (1.6 eV off, no better than no change), and oxynitrides, the interface's own dipole and the other properties are unchecked.", "properties": {"barrier for holes": {"bar": "missed, with an error in a change of 0.63 eV, where 0.5 was allowed and predicting no change gives 1.03", "least_change_taken_as_resolved": "0.65 eV"}}, "failed": {"barrier for electrons": "an error in a change of 1.63 eV, against a bar of 0.50 and 1.60 for predicting no change"}}, "known_limit": "Against 12 measured cases on GaN and SiC, ten of this method's conduction edges were within about 0.8 eV, as often high as low. MgO's was about 3 eV too low, and that of an oxide of Al and Ti 1.5 eV too high. So a change in the barrier for electrons between insulators was no better than predicting none.", "caveats": ["By our own rule, a cell is partly crystallised if its cations' strongest Bragg peak is over half a perfect crystal's. Glassy ones have 0.15 to 0.4 of it, and some lie between.", "The hybrid's gaps of these glasses can miss those of real films by about 2 eV either way. Silica's is 9.9 eV against a measured 8.9 (Afanas'ev and Stesmans, 2000), and MgO's barriers on GaN are 2.3 eV for holes and 0.1 for electrons, against a measured 1.2 and 2.8 (Supardan and colleagues, 2019)."], "quench_ps": 13.8, "partly_crystallised": false, "strongest_bragg_peak_of_the_cations": 0.385, "barriers_ev": {"electrons": 0.489, "holes": 2.066}, "r2scan_gap_at_one_k_point_ev": 2.338, "largest_force_left_ev_angstrom": 0.093, "structure_from_learned_potential": {"lattice_angstrom": [[9.228, 5.328, 0.0], [-9.228, 5.328, 0.0], [0.0, 0.0, 44.164]], "sites_fractional": [["Si", 0.9981, 0.5058, 0.6213], ["Si", 0.1652, 0.8382, 0.6223], ["Si", 0.9953, 0.0027, 0.6204], ["Si", 0.1614, 0.3357, 0.6215], ["Si", 0.333, 0.6681, 0.6207], ["Si", 0.3314, 0.1697, 0.6202], ["Si", 0.4977, 0.5011, 0.6209], ["Si", 0.6644, 0.8355, 0.6189], ["Si", 0.4981, 0.0031, 0.6194], ["Si", 0.666, 0.3359, 0.6197], ["Si", 0.8298, 0.6683, 0.6209], ["Si", 0.8313, 0.1693, 0.6195], ["C", 0.1667, 0.6714, 0.6074], ["C", 0.3305, 0.0022, 0.6064], ["C", 0.164, 0.1694, 0.6069], ["C", 0.3304, 0.5006, 0.6066], ["C", 0.4974, 0.8353, 0.6061], ["C", 0.4986, 0.3349, 0.6063], ["C", 0.6646, 0.6678, 0.6062], ["C", 0.8311, 0.0021, 0.6055], ["C", 0.6647, 0.1688, 0.6057], ["C", 0.8318, 0.5034, 0.6064], ["C", 0.9979, 0.8353, 0.6073], ["C", 0.998, 0.3382, 0.6066], ["Si", 0.1667, 0.6676, 0.5641], ["Si", 0.3324, 0.0, 0.5636], ["Si", 0.1662, 0.1674, 0.5638], ["Si", 0.3325, 0.4999, 0.5638], ["Si", 0.4992, 0.8334, 0.5633], ["Si", 0.4996, 0.3335, 0.5635], ["Si", 0.6664, 0.6665, 0.5635], ["Si", 0.8332, 0.0003, 0.5631], ["Si", 0.6663, 0.1671, 0.5632], ["Si", 0.8332, 0.5007, 0.5636], ["Si", 0.9997, 0.8334, 0.564], ["Si", 0.0001, 0.3346, 0.5637], ["C", 0.1667, 0.5, 0.5494], ["C", 0.3333, 0.8333, 0.5494], ["C", 0.1667, 1.0, 0.5494], ["C", 0.3333, 0.3333, 0.5494], ["C", 0.5, 0.6667, 0.5494], ["C", 0.5, 0.1667, 0.5494], ["C", 0.6667, 0.5, 0.5494], ["C", 0.8333, 0.8333, 0.5494], ["C", 0.6667, 1.0, 0.5494], ["C", 0.8333, 0.3333, 0.5494], ["C", 0.0, 0.6667, 0.5494], ["C", 0.0, 0.1667, 0.5494], ["Si", 0.1667, 0.5, 0.5065], ["Si", 0.3333, 0.8333, 0.5065], ["Si", 0.1667, 1.0, 0.5065], ["Si", 0.3333, 0.3333, 0.5065], ["Si", 0.5, 0.6667, 0.5065], ["Si", 0.5, 0.1667, 0.5065], ["Si", 0.6667, 0.5, 0.5065], ["Si", 0.8333, 0.8333, 0.5065], ["Si", 0.6667, 1.0, 0.5065], ["Si", 0.8333, 0.3333, 0.5065], ["Si", 0.0, 0.6667, 0.5065], ["Si", 0.0, 0.1667, 0.5065], ["C", 0.1667, 0.6667, 0.4922], ["C", 0.3333, 0.0, 0.4922], ["C", 0.1667, 0.1667, 0.4922], ["C", 0.3333, 0.5, 0.4922], ["C", 0.5, 0.8333, 0.4922], ["C", 0.5, 0.3333, 0.4922], ["C", 0.6667, 0.6667, 0.4922], ["C", 0.8333, 0.0, 0.4922], ["C", 0.6667, 0.1667, 0.4922], ["C", 0.8333, 0.5, 0.4922], ["C", 0.0, 0.8333, 0.4922], ["C", 0.0, 0.3333, 0.4922], ["Si", 0.1667, 0.6667, 0.4495], ["Si", 0.3333, 0.0, 0.4495], ["Si", 0.1667, 0.1667, 0.4495], ["Si", 0.3333, 0.5, 0.4495], ["Si", 0.5, 0.8333, 0.4495], ["Si", 0.5, 0.3333, 0.4495], ["Si", 0.6667, 0.6667, 0.4495], ["Si", 0.8333, 0.0, 0.4495], ["Si", 0.6667, 0.1667, 0.4495], ["Si", 0.8333, 0.5, 0.4495], ["Si", 0.0, 0.8333, 0.4495], ["Si", 0.0, 0.3333, 0.4495], ["C", 1.0, 0.5, 0.4353], ["C", 0.1667, 0.8333, 0.4353], ["C", 0.0, 0.0, 0.4353], ["C", 0.1667, 0.3333, 0.4353], ["C", 0.3333, 0.6667, 0.4353], ["C", 0.3333, 0.1667, 0.4353], ["C", 0.5, 0.5, 0.4353], ["C", 0.6667, 0.8333, 0.4353], ["C", 0.5, 1.0, 0.4353], ["C", 0.6667, 0.3333, 0.4353], ["C", 0.8333, 0.6667, 0.4353], ["C", 0.8333, 0.1667, 0.4353], ["Si", 1.0, 0.5, 0.3925], ["Si", 0.1667, 0.8333, 0.3925], ["Si", 0.0, 0.0, 0.3925], ["Si", 0.1667, 0.3333, 0.3925], ["Si", 0.3333, 0.6667, 0.3925], ["Si", 0.3333, 0.1667, 0.3925], ["Si", 0.5, 0.5, 0.3925], ["Si", 0.6667, 0.8333, 0.3925], ["Si", 0.5, 1.0, 0.3925], ["Si", 0.6667, 0.3333, 0.3925], ["Si", 0.8333, 0.6667, 0.3925], ["Si", 0.8333, 0.1667, 0.3925], ["C", 0.1667, 0.6667, 0.3782], ["C", 0.3333, 0.0, 0.3782], ["C", 0.1667, 0.1667, 0.3782], ["C", 0.3333, 0.5, 0.3782], ["C", 0.5, 0.8333, 0.3782], ["C", 0.5, 0.3333, 0.3782], ["C", 0.6667, 0.6667, 0.3782], ["C", 0.8333, 0.0, 0.3782], ["C", 0.6667, 0.1667, 0.3782], ["C", 0.8333, 0.5, 0.3782], ["C", 0.0, 0.8333, 0.3782], ["C", 0.0, 0.3333, 0.3782], ["H", 0.1667, 0.6667, 0.354], ["H", 0.3333, 0.0, 0.354], ["H", 0.1667, 0.1667, 0.354], ["H", 0.3333, 0.5, 0.354], ["H", 0.5, 0.8333, 0.354], ["H", 0.5, 0.3333, 0.354], ["H", 0.6667, 0.6667, 0.354], ["H", 0.8333, 0.0, 0.354], ["H", 0.6667, 0.1667, 0.354], ["H", 0.8333, 0.5, 0.354], ["H", 0.0, 0.8333, 0.354], ["H", 0.0, 0.3333, 0.354], ["Si", 0.0022, 0.5008, 0.9989], ["Si", 0.1674, 0.8336, 0.9986], ["Si", 0.0026, 0.0007, 0.0009], ["Si", 0.1684, 0.3368, 0.001], ["Si", 0.3382, 0.6698, 0.9983], ["Si", 0.3334, 0.1674, 0.0001], ["Si", 0.502, 0.5029, 0.9988], ["Si", 0.6711, 0.8395, 0.9993], ["Si", 0.504, 0.0035, 0.9981], ["Si", 0.6681, 0.3365, 0.9995], ["Si", 0.8364, 0.67, 0.0002], ["Si", 0.838, 0.1714, 0.0004], ["C", 0.1698, 0.6682, 0.0127], ["C", 0.3357, 0.0013, 0.0132], ["C", 0.1685, 0.1684, 0.0144], ["C", 0.3368, 0.5033, 0.0138], ["C", 0.5034, 0.8374, 0.0133], ["C", 0.5004, 0.3354, 0.0134], ["C", 0.6684, 0.67, 0.0132], ["C", 0.8363, 0.0027, 0.0143], ["C", 0.6684, 0.1696, 0.0134], ["C", 0.8349, 0.5022, 0.0139], ["C", 0.0023, 0.8344, 0.0144], ["C", 0.0024, 0.3367, 0.0147], ["Si", 0.1674, 0.6669, 0.0562], ["Si", 0.3339, 1.0, 0.0565], ["Si", 0.167, 0.1668, 0.0572], ["Si", 0.3342, 0.5009, 0.0567], ["Si", 0.5005, 0.8342, 0.0564], ["Si", 0.5, 0.3338, 0.0567], ["Si", 0.6667, 0.6672, 0.0566], ["Si", 0.8335, 0.0002, 0.057], ["Si", 0.6666, 0.167, 0.0566], ["Si", 0.8337, 0.5003, 0.0567], ["Si", 0.0005, 0.8332, 0.0571], ["Si", 0.0003, 0.3341, 0.0571], ["C", 0.1667, 0.5, 0.0711], ["C", 0.3333, 0.8333, 0.0711], ["C", 0.1667, 1.0, 0.0711], ["C", 0.3333, 0.3333, 0.0711], ["C", 0.5, 0.6667, 0.0711], ["C", 0.5, 0.1667, 0.0711], ["C", 0.6667, 0.5, 0.0711], ["C", 0.8333, 0.8333, 0.0711], ["C", 0.6667, 1.0, 0.0711], ["C", 0.8333, 0.3333, 0.0711], ["C", 0.0, 0.6667, 0.0711], ["C", 0.0, 0.1667, 0.0711], ["Si", 0.1667, 0.5, 0.114], ["Si", 0.3333, 0.8333, 0.114], ["Si", 0.1667, 1.0, 0.114], ["Si", 0.3333, 0.3333, 0.114], ["Si", 0.5, 0.6667, 0.114], ["Si", 0.5, 0.1667, 0.114], ["Si", 0.6667, 0.5, 0.114], ["Si", 0.8333, 0.8333, 0.114], ["Si", 0.6667, 1.0, 0.114], ["Si", 0.8333, 0.3333, 0.114], ["Si", 0.0, 0.6667, 0.114], ["Si", 0.0, 0.1667, 0.114], ["C", 0.1667, 0.6667, 0.1283], ["C", 0.3333, 0.0, 0.1283], ["C", 0.1667, 0.1667, 0.1283], ["C", 0.3333, 0.5, 0.1283], ["C", 0.5, 0.8333, 0.1283], ["C", 0.5, 0.3333, 0.1283], ["C", 0.6667, 0.6667, 0.1283], ["C", 0.8333, 0.0, 0.1283], ["C", 0.6667, 0.1667, 0.1283], ["C", 0.8333, 0.5, 0.1283], ["C", 0.0, 0.8333, 0.1283], ["C", 0.0, 0.3333, 0.1283], ["Si", 0.1667, 0.6667, 0.171], ["Si", 0.3333, 0.0, 0.171], ["Si", 0.1667, 0.1667, 0.171], ["Si", 0.3333, 0.5, 0.171], ["Si", 0.5, 0.8333, 0.171], ["Si", 0.5, 0.3333, 0.171], ["Si", 0.6667, 0.6667, 0.171], ["Si", 0.8333, 0.0, 0.171], ["Si", 0.6667, 0.1667, 0.171], ["Si", 0.8333, 0.5, 0.171], ["Si", 0.0, 0.8333, 0.171], ["Si", 0.0, 0.3333, 0.171], ["C", 1.0, 0.5, 0.1852], ["C", 0.1667, 0.8333, 0.1852], ["C", 0.0, 0.0, 0.1852], ["C", 0.1667, 0.3333, 0.1852], ["C", 0.3333, 0.6667, 0.1852], ["C", 0.3333, 0.1667, 0.1852], ["C", 0.5, 0.5, 0.1852], ["C", 0.6667, 0.8333, 0.1852], ["C", 0.5, 1.0, 0.1852], ["C", 0.6667, 0.3333, 0.1852], ["C", 0.8333, 0.6667, 0.1852], ["C", 0.8333, 0.1667, 0.1852], ["Si", 1.0, 0.5, 0.228], ["Si", 0.1667, 0.8333, 0.228], ["Si", 0.0, 0.0, 0.228], ["Si", 0.1667, 0.3333, 0.228], ["Si", 0.3333, 0.6667, 0.228], ["Si", 0.3333, 0.1667, 0.228], ["Si", 0.5, 0.5, 0.228], ["Si", 0.6667, 0.8333, 0.228], ["Si", 0.5, 1.0, 0.228], ["Si", 0.6667, 0.3333, 0.228], ["Si", 0.8333, 0.6667, 0.228], ["Si", 0.8333, 0.1667, 0.228], ["C", 0.1667, 0.6667, 0.2423], ["C", 0.3333, 0.0, 0.2423], ["C", 0.1667, 0.1667, 0.2423], ["C", 0.3333, 0.5, 0.2423], ["C", 0.5, 0.8333, 0.2423], ["C", 0.5, 0.3333, 0.2423], ["C", 0.6667, 0.6667, 0.2423], ["C", 0.8333, 0.0, 0.2423], ["C", 0.6667, 0.1667, 0.2423], ["C", 0.8333, 0.5, 0.2423], ["C", 0.0, 0.8333, 0.2423], ["C", 0.0, 0.3333, 0.2423], ["H", 0.1667, 0.6667, 0.2666], ["H", 0.3333, 0.0, 0.2666], ["H", 0.1667, 0.1667, 0.2666], ["H", 0.3333, 0.5, 0.2666], ["H", 0.5, 0.8333, 0.2666], ["H", 0.5, 0.3333, 0.2666], ["H", 0.6667, 0.6667, 0.2666], ["H", 0.8333, 0.0, 0.2666], ["H", 0.6667, 0.1667, 0.2666], ["H", 0.8333, 0.5, 0.2666], ["H", 0.0, 0.8333, 0.2666], ["H", 0.0, 0.3333, 0.2666], ["O", 0.5519, 0.7188, 0.7082], ["O", 0.7766, 0.2048, 0.8971], ["O", 0.0719, 0.6195, 0.8003], ["Zr", 0.5542, 0.9027, 0.6902], ["O", 0.8947, 0.7975, 0.7809], ["O", 0.3855, 0.4267, 0.7279], ["O", 0.811, 0.4088, 0.8557], ["O", 0.3309, 0.1651, 0.9618], ["O", 0.4119, 0.7391, 0.8322], ["O", 0.5067, 0.0082, 0.9602], ["Zr", 0.7843, 0.6082, 0.8734], ["Zr", 0.1565, 0.0268, 0.6884], ["O", 0.1289, 0.1871, 0.7099], ["O", 0.3601, 0.8171, 0.7125], ["Zr", 0.5236, 0.937, 0.8102], ["O", 0.3225, 0.3191, 0.9136], ["Sc", 0.0395, 0.4776, 0.7451], ["Sc", 0.3593, 0.9604, 0.7509], ["O", 0.1674, 0.848, 0.66], ["O", 0.6225, 0.6276, 0.8484], ["O", 0.9747, 0.8804, 0.7101], ["O", 0.9127, 0.3033, 0.8132], ["Sc", 0.849, 0.4672, 0.8102], ["O", 0.8769, 0.6603, 0.8294], ["Zr", 0.9429, 0.1943, 0.6942], ["Zr", 0.7712, 0.7881, 0.691], ["O", 0.9237, 0.1071, 0.8464], ["O", 0.1685, 0.8413, 0.9617], ["O", 0.8467, 0.4319, 0.762], ["Zr", 0.7233, 0.0488, 0.9288], ["O", 0.9919, 0.4951, 0.9622], ["O", 0.5706, 0.8692, 0.9064], ["Zr", 0.5453, 0.4077, 0.7547], ["O", 0.8385, 0.1693, 0.9637], ["O", 0.5073, 0.5068, 0.9609], ["Zr", 0.707, 0.6891, 0.8053], ["O", 0.7546, 0.6217, 0.7176], ["O", 0.6971, 0.6965, 0.9107], ["O", 0.0107, 0.6206, 0.715], ["Zr", 0.1161, 0.18, 0.9336], ["O", 0.1538, 0.3364, 0.6589], ["Sc", 0.8467, 0.5082, 0.9389], ["O", 0.9735, 0.2595, 0.7451], ["Zr", 0.6127, 0.2241, 0.874], ["O", 0.6254, 0.3491, 0.7147], ["Zr", 0.2756, 0.3999, 0.8767], ["O", 0.9363, 0.667, 0.9072], ["Sc", 0.334, 0.4724, 0.6847], ["O", 0.7013, 0.8837, 0.8139], ["O", 0.3364, 0.6662, 0.6583], ["Zr", 0.9058, 0.8333, 0.9266], ["O", 0.5334, 0.2055, 0.763], ["O", 0.0069, 0.998, 0.9637], ["Sc", 0.5047, 0.1783, 0.6864], ["O", 0.2122, 0.5301, 0.7133], ["O", 0.3603, 0.6718, 0.9615], ["Zr", 0.0506, 0.0395, 0.8674], ["O", 0.9904, 0.0035, 0.6576], ["O", 0.6648, 0.4225, 0.902], ["O", 0.0628, 0.1281, 0.7844], ["O", 0.2504, 0.2478, 0.8473], ["O", 0.9963, 0.5249, 0.6583], ["Zr", 0.7177, 0.2255, 0.7466], ["Sc", 0.9378, 0.2986, 0.8614], ["Sc", 0.3262, 0.9958, 0.9381], ["O", 0.5946, 0.0501, 0.848], ["O", 0.5015, 0.009, 0.6568], ["O", 0.3512, 0.2874, 0.7789], ["O", 0.6686, 0.3378, 0.657], ["O", 0.2208, 0.4864, 0.7718], ["O", 0.5901, 0.0798, 0.7134], ["O", 0.4635, 0.1434, 0.9076], ["Sc", 0.0723, 0.8139, 0.8045], ["O", 0.7844, 0.9885, 0.7043], ["Sc", 0.9513, 0.7416, 0.7422], ["O", 0.8664, 0.3346, 0.7062], ["Sc", 0.5667, 0.7723, 0.8657], ["O", 0.6761, 0.8469, 0.9614], ["O", 0.6953, 0.0764, 0.7785], ["Zr", 0.5132, 0.6804, 0.9334], ["O", 0.149, 0.4632, 0.8519], ["O", 0.5127, 0.2583, 0.8389], ["O", 0.6652, 0.3476, 0.9621], ["O", 0.6734, 0.4864, 0.7914], ["Sc", 0.2211, 0.5785, 0.8147], ["Sc", 0.1834, 0.6805, 0.6862], ["O", 0.6614, 0.8356, 0.6559], ["O", 0.8195, 0.6637, 0.6588], ["Zr", 0.3362, 0.1637, 0.8162], ["Zr", 0.179, 0.2799, 0.7539], ["O", 0.1628, 0.3293, 0.9643], ["O", 0.4209, 0.811, 0.7695], ["O", 0.8963, 0.8408, 0.8736], ["O", 0.4176, 0.6033, 0.8911], ["O", 0.0765, 0.2601, 0.8934], ["O", 0.3307, 0.1636, 0.6578], ["O", 0.3251, 0.0677, 0.7138], ["O", 0.1425, 0.981, 0.8334], ["O", 0.8435, 0.6745, 0.9625], ["Zr", 0.8797, 0.1057, 0.8021], ["Zr", 0.8132, 0.4895, 0.6903], ["O", 0.1505, 0.8512, 0.7595], ["O", 0.3598, 0.9878, 0.8006], ["O", 0.491, 0.4971, 0.6575], ["O", 0.1289, 0.0094, 0.9099], ["Zr", 0.4088, 0.6482, 0.7452], ["Sc", 0.5003, 0.3323, 0.9332], ["O", 0.8343, 0.1687, 0.6559], ["O", 0.5505, 0.6195, 0.7704], ["O", 0.8891, 0.0198, 0.9157]]}, "structure_after_r2scan": {"lattice_angstrom": [[9.228, 5.328, 0.0], [-9.228, 5.328, 0.0], [0.0, 0.0, 44.164]], "sites_fractional": [["Si", 0.9972, 0.5015, 0.6213], ["Si", 0.165, 0.8347, 0.6222], ["Si", 0.9951, 0.0002, 0.6206], ["Si", 0.1613, 0.3321, 0.6215], ["Si", 0.3336, 0.6656, 0.6209], ["Si", 0.3313, 0.1665, 0.6206], ["Si", 0.4981, 0.4986, 0.621], ["Si", 0.6645, 0.8322, 0.619], ["Si", 0.4981, 0.9998, 0.6196], ["Si", 0.665, 0.3321, 0.6199], ["Si", 0.8293, 0.6646, 0.621], ["Si", 0.8307, 0.1657, 0.6198], ["C", 0.1664, 0.6681, 0.6076], ["C", 0.3308, 0.9995, 0.6067], ["C", 0.1641, 0.1665, 0.607], ["C", 0.3305, 0.4982, 0.6069], ["C", 0.4978, 0.8328, 0.6062], ["C", 0.4981, 0.3323, 0.6066], ["C", 0.6646, 0.6652, 0.6063], ["C", 0.8308, 0.9994, 0.6057], ["C", 0.6645, 0.1659, 0.6059], ["C", 0.8311, 0.4999, 0.6065], ["C", 0.9976, 0.8327, 0.6076], ["C", 0.9975, 0.3346, 0.6068], ["Si", 0.1667, 0.667, 0.5641], ["Si", 0.3325, 0.9996, 0.5637], ["Si", 0.1663, 0.1668, 0.5639], ["Si", 0.3326, 0.4995, 0.5639], ["Si", 0.4993, 0.833, 0.5634], ["Si", 0.4995, 0.333, 0.5637], ["Si", 0.6664, 0.6661, 0.5635], ["Si", 0.8331, 0.9999, 0.5632], ["Si", 0.6663, 0.1665, 0.5633], ["Si", 0.833, 0.5, 0.5636], ["Si", 0.9996, 0.833, 0.5641], ["Si", 0.9998, 0.3339, 0.5638], ["C", 0.1667, 0.5, 0.5494], ["C", 0.3333, 0.8333, 0.5494], ["C", 0.1667, 1.0, 0.5494], ["C", 0.3333, 0.3333, 0.5494], ["C", 0.5, 0.6667, 0.5494], ["C", 0.5, 0.1667, 0.5494], ["C", 0.6667, 0.5, 0.5494], ["C", 0.8333, 0.8333, 0.5494], ["C", 0.6667, 1.0, 0.5494], ["C", 0.8333, 0.3333, 0.5494], ["C", 0.0, 0.6667, 0.5494], ["C", 0.0, 0.1667, 0.5494], ["Si", 0.1667, 0.5, 0.5065], ["Si", 0.3333, 0.8333, 0.5065], ["Si", 0.1667, 1.0, 0.5065], ["Si", 0.3333, 0.3333, 0.5065], ["Si", 0.5, 0.6667, 0.5065], ["Si", 0.5, 0.1667, 0.5065], ["Si", 0.6667, 0.5, 0.5065], ["Si", 0.8333, 0.8333, 0.5065], ["Si", 0.6667, 1.0, 0.5065], ["Si", 0.8333, 0.3333, 0.5065], ["Si", 0.0, 0.6667, 0.5065], ["Si", 0.0, 0.1667, 0.5065], ["C", 0.1667, 0.6667, 0.4922], ["C", 0.3333, 0.0, 0.4922], ["C", 0.1667, 0.1667, 0.4922], ["C", 0.3333, 0.5, 0.4922], ["C", 0.5, 0.8333, 0.4922], ["C", 0.5, 0.3333, 0.4922], ["C", 0.6667, 0.6667, 0.4922], ["C", 0.8333, 0.0, 0.4922], ["C", 0.6667, 0.1667, 0.4922], ["C", 0.8333, 0.5, 0.4922], ["C", 0.0, 0.8333, 0.4922], ["C", 0.0, 0.3333, 0.4922], ["Si", 0.1667, 0.6667, 0.4495], ["Si", 0.3333, 0.0, 0.4495], ["Si", 0.1667, 0.1667, 0.4495], ["Si", 0.3333, 0.5, 0.4495], ["Si", 0.5, 0.8333, 0.4495], ["Si", 0.5, 0.3333, 0.4495], ["Si", 0.6667, 0.6667, 0.4495], ["Si", 0.8333, 0.0, 0.4495], ["Si", 0.6667, 0.1667, 0.4495], ["Si", 0.8333, 0.5, 0.4495], ["Si", 0.0, 0.8333, 0.4495], ["Si", 0.0, 0.3333, 0.4495], ["C", 1.0, 0.5, 0.4353], ["C", 0.1667, 0.8333, 0.4353], ["C", 0.0, 0.0, 0.4353], ["C", 0.1667, 0.3333, 0.4353], ["C", 0.3333, 0.6667, 0.4353], ["C", 0.3333, 0.1667, 0.4353], ["C", 0.5, 0.5, 0.4353], ["C", 0.6667, 0.8333, 0.4353], ["C", 0.5, 1.0, 0.4353], ["C", 0.6667, 0.3333, 0.4353], ["C", 0.8333, 0.6667, 0.4353], ["C", 0.8333, 0.1667, 0.4353], ["Si", 1.0, 0.5, 0.3925], ["Si", 0.1667, 0.8333, 0.3925], ["Si", 0.0, 0.0, 0.3925], ["Si", 0.1667, 0.3333, 0.3925], ["Si", 0.3333, 0.6667, 0.3925], ["Si", 0.3333, 0.1667, 0.3925], ["Si", 0.5, 0.5, 0.3925], ["Si", 0.6667, 0.8333, 0.3925], ["Si", 0.5, 1.0, 0.3925], ["Si", 0.6667, 0.3333, 0.3925], ["Si", 0.8333, 0.6667, 0.3925], ["Si", 0.8333, 0.1667, 0.3925], ["C", 0.1667, 0.6667, 0.3782], ["C", 0.3333, 0.0, 0.3782], ["C", 0.1667, 0.1667, 0.3782], ["C", 0.3333, 0.5, 0.3782], ["C", 0.5, 0.8333, 0.3782], ["C", 0.5, 0.3333, 0.3782], ["C", 0.6667, 0.6667, 0.3782], ["C", 0.8333, 0.0, 0.3782], ["C", 0.6667, 0.1667, 0.3782], ["C", 0.8333, 0.5, 0.3782], ["C", 0.0, 0.8333, 0.3782], ["C", 0.0, 0.3333, 0.3782], ["H", 0.1667, 0.6667, 0.354], ["H", 0.3333, 0.0, 0.354], ["H", 0.1667, 0.1667, 0.354], ["H", 0.3333, 0.5, 0.354], ["H", 0.5, 0.8333, 0.354], ["H", 0.5, 0.3333, 0.354], ["H", 0.6667, 0.6667, 0.354], ["H", 0.8333, 0.0, 0.354], ["H", 0.6667, 0.1667, 0.354], ["H", 0.8333, 0.5, 0.354], ["H", 0.0, 0.8333, 0.354], ["H", 0.0, 0.3333, 0.354], ["Si", 0.0024, 0.4987, 0.9995], ["Si", 0.1671, 0.8317, 0.999], ["Si", 0.0025, 0.9984, 0.0011], ["Si", 0.167, 0.3329, 0.0009], ["Si", 0.3384, 0.6669, 0.9985], ["Si", 0.3331, 0.165, 0.0003], ["Si", 0.502, 0.5001, 0.9991], ["Si", 0.6705, 0.8368, 0.9996], ["Si", 0.502, 0.0005, 0.9985], ["Si", 0.6683, 0.3342, 0.0001], ["Si", 0.8366, 0.6676, 0.0005], ["Si", 0.836, 0.1682, 0.0006], ["C", 0.1703, 0.6665, 0.0129], ["C", 0.3347, 0.9993, 0.0135], ["C", 0.1684, 0.1661, 0.0146], ["C", 0.3357, 0.4999, 0.0137], ["C", 0.5029, 0.835, 0.0135], ["C", 0.5003, 0.333, 0.0135], ["C", 0.6684, 0.6677, 0.0133], ["C", 0.8362, 0.0007, 0.0143], ["C", 0.6675, 0.1671, 0.0137], ["C", 0.8351, 0.5003, 0.0142], ["C", 0.002, 0.8323, 0.0146], ["C", 0.0017, 0.3338, 0.0147], ["Si", 0.1675, 0.6666, 0.0562], ["Si", 0.3336, 0.9996, 0.0566], ["Si", 0.167, 0.1664, 0.0572], ["Si", 0.3338, 0.5002, 0.0566], ["Si", 0.5003, 0.8337, 0.0564], ["Si", 0.4997, 0.3332, 0.0567], ["Si", 0.6667, 0.6668, 0.0566], ["Si", 0.8335, 0.9998, 0.057], ["Si", 0.6664, 0.1666, 0.0567], ["Si", 0.8336, 0.5, 0.0569], ["Si", 0.0004, 0.8329, 0.0571], ["Si", 0.0001, 0.3335, 0.0571], ["C", 0.1667, 0.5, 0.0711], ["C", 0.3333, 0.8333, 0.0711], ["C", 0.1667, 1.0, 0.0711], ["C", 0.3333, 0.3333, 0.0711], ["C", 0.5, 0.6667, 0.0711], ["C", 0.5, 0.1667, 0.0711], ["C", 0.6667, 0.5, 0.0711], ["C", 0.8333, 0.8333, 0.0711], ["C", 0.6667, 1.0, 0.0711], ["C", 0.8333, 0.3333, 0.0711], ["C", 0.0, 0.6667, 0.0711], ["C", 0.0, 0.1667, 0.0711], ["Si", 0.1667, 0.5, 0.114], ["Si", 0.3333, 0.8333, 0.114], ["Si", 0.1667, 1.0, 0.114], ["Si", 0.3333, 0.3333, 0.114], ["Si", 0.5, 0.6667, 0.114], ["Si", 0.5, 0.1667, 0.114], ["Si", 0.6667, 0.5, 0.114], ["Si", 0.8333, 0.8333, 0.114], ["Si", 0.6667, 1.0, 0.114], ["Si", 0.8333, 0.3333, 0.114], ["Si", 0.0, 0.6667, 0.114], ["Si", 0.0, 0.1667, 0.114], ["C", 0.1667, 0.6667, 0.1283], ["C", 0.3333, 0.0, 0.1283], ["C", 0.1667, 0.1667, 0.1283], ["C", 0.3333, 0.5, 0.1283], ["C", 0.5, 0.8333, 0.1283], ["C", 0.5, 0.3333, 0.1283], ["C", 0.6667, 0.6667, 0.1283], ["C", 0.8333, 0.0, 0.1283], ["C", 0.6667, 0.1667, 0.1283], ["C", 0.8333, 0.5, 0.1283], ["C", 0.0, 0.8333, 0.1283], ["C", 0.0, 0.3333, 0.1283], ["Si", 0.1667, 0.6667, 0.171], ["Si", 0.3333, 0.0, 0.171], ["Si", 0.1667, 0.1667, 0.171], ["Si", 0.3333, 0.5, 0.171], ["Si", 0.5, 0.8333, 0.171], ["Si", 0.5, 0.3333, 0.171], ["Si", 0.6667, 0.6667, 0.171], ["Si", 0.8333, 0.0, 0.171], ["Si", 0.6667, 0.1667, 0.171], ["Si", 0.8333, 0.5, 0.171], ["Si", 0.0, 0.8333, 0.171], ["Si", 0.0, 0.3333, 0.171], ["C", 1.0, 0.5, 0.1852], ["C", 0.1667, 0.8333, 0.1852], ["C", 0.0, 0.0, 0.1852], ["C", 0.1667, 0.3333, 0.1852], ["C", 0.3333, 0.6667, 0.1852], ["C", 0.3333, 0.1667, 0.1852], ["C", 0.5, 0.5, 0.1852], ["C", 0.6667, 0.8333, 0.1852], ["C", 0.5, 1.0, 0.1852], ["C", 0.6667, 0.3333, 0.1852], ["C", 0.8333, 0.6667, 0.1852], ["C", 0.8333, 0.1667, 0.1852], ["Si", 1.0, 0.5, 0.228], ["Si", 0.1667, 0.8333, 0.228], ["Si", 0.0, 0.0, 0.228], ["Si", 0.1667, 0.3333, 0.228], ["Si", 0.3333, 0.6667, 0.228], ["Si", 0.3333, 0.1667, 0.228], ["Si", 0.5, 0.5, 0.228], ["Si", 0.6667, 0.8333, 0.228], ["Si", 0.5, 1.0, 0.228], ["Si", 0.6667, 0.3333, 0.228], ["Si", 0.8333, 0.6667, 0.228], ["Si", 0.8333, 0.1667, 0.228], ["C", 0.1667, 0.6667, 0.2423], ["C", 0.3333, 0.0, 0.2423], ["C", 0.1667, 0.1667, 0.2423], ["C", 0.3333, 0.5, 0.2423], ["C", 0.5, 0.8333, 0.2423], ["C", 0.5, 0.3333, 0.2423], ["C", 0.6667, 0.6667, 0.2423], ["C", 0.8333, 0.0, 0.2423], ["C", 0.6667, 0.1667, 0.2423], ["C", 0.8333, 0.5, 0.2423], ["C", 0.0, 0.8333, 0.2423], ["C", 0.0, 0.3333, 0.2423], ["H", 0.1667, 0.6667, 0.2666], ["H", 0.3333, 0.0, 0.2666], ["H", 0.1667, 0.1667, 0.2666], ["H", 0.3333, 0.5, 0.2666], ["H", 0.5, 0.8333, 0.2666], ["H", 0.5, 0.3333, 0.2666], ["H", 0.6667, 0.6667, 0.2666], ["H", 0.8333, 0.0, 0.2666], ["H", 0.6667, 0.1667, 0.2666], ["H", 0.8333, 0.5, 0.2666], ["H", 0.0, 0.8333, 0.2666], ["H", 0.0, 0.3333, 0.2666], ["O", 0.549, 0.7075, 0.7083], ["O", 0.7829, 0.1956, 0.8963], ["O", 0.0691, 0.6103, 0.8041], ["Zr", 0.5495, 0.8902, 0.6898], ["O", 0.8897, 0.7861, 0.7809], ["O", 0.3807, 0.4151, 0.7276], ["O", 0.8179, 0.4023, 0.8566], ["O", 0.3306, 0.1615, 0.9618], ["O", 0.4111, 0.7291, 0.8331], ["O", 0.4996, 0.0032, 0.961], ["Zr", 0.7871, 0.6042, 0.8741], ["Zr", 0.154, 0.015, 0.6879], ["O", 0.1255, 0.1726, 0.71], ["O", 0.3568, 0.8023, 0.7135], ["Zr", 0.5209, 0.9253, 0.8104], ["O", 0.3307, 0.3196, 0.9138], ["Sc", 0.0321, 0.457, 0.7424], ["Sc", 0.3521, 0.9408, 0.7506], ["O", 0.1662, 0.8412, 0.6602], ["O", 0.622, 0.622, 0.8492], ["O", 0.9706, 0.8668, 0.7097], ["O", 0.9, 0.2823, 0.8139], ["Sc", 0.8467, 0.4549, 0.811], ["O", 0.8712, 0.6513, 0.8296], ["Zr", 0.9396, 0.1778, 0.6939], ["Zr", 0.7652, 0.7736, 0.6908], ["O", 0.9321, 0.0966, 0.8457], ["O", 0.168, 0.8393, 0.9621], ["O", 0.8495, 0.4182, 0.7631], ["Zr", 0.7306, 0.041, 0.9286], ["O", 0.9938, 0.4924, 0.9629], ["O", 0.573, 0.8631, 0.9069], ["Zr", 0.5435, 0.4009, 0.7544], ["O", 0.8326, 0.1642, 0.9639], ["O", 0.5092, 0.5027, 0.9613], ["Zr", 0.7025, 0.6765, 0.8055], ["O", 0.7492, 0.6074, 0.718], ["O", 0.7044, 0.693, 0.9116], ["O", 0.0072, 0.6092, 0.7149], ["Zr", 0.1254, 0.1758, 0.9335], ["O", 0.1546, 0.3313, 0.6589], ["Sc", 0.8488, 0.5013, 0.9392], ["O", 0.9674, 0.2395, 0.7446], ["Zr", 0.6196, 0.2164, 0.8742], ["O", 0.626, 0.3352, 0.7152], ["Zr", 0.2849, 0.3944, 0.8756], ["O", 0.9399, 0.6592, 0.9078], ["Sc", 0.3337, 0.4636, 0.6843], ["O", 0.7005, 0.8733, 0.8143], ["O", 0.339, 0.6654, 0.6586], ["Zr", 0.9146, 0.8283, 0.927], ["O", 0.5321, 0.2007, 0.7643], ["O", 0.0101, 0.9948, 0.9639], ["Sc", 0.5019, 0.1668, 0.6865], ["O", 0.2092, 0.5199, 0.7121], ["O", 0.363, 0.6674, 0.9618], ["Zr", 0.0612, 0.0334, 0.8671], ["O", 0.99, 0.0018, 0.6579], ["O", 0.6686, 0.4168, 0.9022], ["O", 0.0612, 0.1147, 0.7849], ["O", 0.2657, 0.2362, 0.8485], ["O", 0.9945, 0.5176, 0.6584], ["Zr", 0.7117, 0.2138, 0.747], ["Sc", 0.9448, 0.2885, 0.8606], ["Sc", 0.3251, 0.9897, 0.9376], ["O", 0.5893, 0.0285, 0.8494], ["O", 0.4996, 0.0018, 0.6572], ["O", 0.3502, 0.2827, 0.7796], ["O", 0.6656, 0.3295, 0.6573], ["O", 0.2114, 0.47, 0.7706], ["O", 0.5829, 0.0642, 0.7144], ["O", 0.4715, 0.14, 0.9079], ["Sc", 0.0662, 0.8017, 0.8051], ["O", 0.7799, 0.9747, 0.7046], ["Sc", 0.9465, 0.7299, 0.7422], ["O", 0.8667, 0.3247, 0.7067], ["Sc", 0.5644, 0.7687, 0.866], ["O", 0.6759, 0.8427, 0.9618], ["O", 0.6871, 0.0624, 0.7785], ["Zr", 0.5147, 0.6737, 0.9339], ["O", 0.1569, 0.4477, 0.8491], ["O", 0.5241, 0.2464, 0.8376], ["O", 0.6669, 0.3455, 0.9628], ["O", 0.6722, 0.4768, 0.7912], ["Sc", 0.2263, 0.5737, 0.8129], ["Sc", 0.1801, 0.6707, 0.6857], ["O", 0.6601, 0.828, 0.6561], ["O", 0.8186, 0.6559, 0.6589], ["Zr", 0.3456, 0.1554, 0.8154], ["Zr", 0.1752, 0.2637, 0.7541], ["O", 0.1599, 0.3205, 0.9642], ["O", 0.4033, 0.7839, 0.7716], ["O", 0.9079, 0.8352, 0.8744], ["O", 0.4183, 0.5979, 0.8918], ["O", 0.0859, 0.2533, 0.8924], ["O", 0.33, 0.1585, 0.6583], ["O", 0.3211, 0.0534, 0.7139], ["O", 0.1502, 0.9714, 0.8333], ["O", 0.846, 0.6696, 0.9629], ["Zr", 0.875, 0.0894, 0.8018], ["Zr", 0.8113, 0.4781, 0.6898], ["O", 0.1448, 0.8337, 0.7601], ["O", 0.3607, 0.9764, 0.7998], ["O", 0.4943, 0.4954, 0.6578], ["O", 0.1394, 0.0043, 0.9103], ["Zr", 0.402, 0.6338, 0.7446], ["Sc", 0.5048, 0.3267, 0.9334], ["O", 0.8305, 0.1624, 0.6564], ["O", 0.5428, 0.6059, 0.7707], ["O", 0.8976, 0.0155, 0.9162]]}, "definitions": "The barrier for holes is the channel's valence edge less the insulator's, and that for electrons is the insulator's conduction edge less the channel's. By our own rule, the glass's valence edge passes over one filled level for every 20 anions, which in oxides usually puts it 0.2 to 0.7 eV under the highest, and with nitrogen can put it further. Its conduction edge passes over up to as many empty levels that are spread over fewer than ten atoms.", "run_times": ["r²SCAN and HSE06 on the channel's crystal (8 atoms): 8 s on 16 vCPUs (Intel Xeon).", "melt, quench and vibrations of the glass with PET-MAD, 6 runs (98 atoms): 1,811 to 2,428 s each on 4 vCPUs (AMD EPYC).", "r²SCAN relaxation of the glass in the DFT code, 6 runs (98 atoms): 125 to 551 s each on 16 vCPUs (AMD EPYC, Intel Xeon).", "levels of the glass in the DFT code, once with HSE06 and twice with dielectric-dependent PBE0, 6 runs (98 atoms): 196 to 336 s each on 16 vCPUs (AMD EPYC, Intel Xeon).", "melt and quench of the insulator on the channel with PET-MAD, 10 runs (278 atoms): 1,213 to 1,682 s each on 16 vCPUs (AMD EPYC).", "r²SCAN relaxation of the stack in the DFT code, 10 runs (374 atoms): 257 to 513 s each on 16 vCPUs (Intel Xeon)."]}